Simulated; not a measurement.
{"formula": "BaAgCuS2", "space_group": "Cmme", "property": "band gap", "method": {"name": "HSE06, without phonons or spin–orbit coupling, but for the values that name the coupling", "program": "dft", "known_error": "In our tests on 80 compounds of Cu or Ag, HSE06 missed the measured gap by 0.35 eV on average, and was usually too narrow."}, "notes": ["Coordinates of k are in the reciprocal axes of the conventional cell."], "values": {"band_gap_eV": 2.09, "gap_type": "indirect", "valence_top_at": "zone-boundary point k = (0, 0, 0.5)", "conduction_bottom_at": "zone-boundary point k = (0, 1, 0)", "least_direct_gap_eV": 2.42, "least_direct_gap_at": "zone-boundary point k = (0, 0, 0.5)", "band_gap_with_spin_orbit_eV": 2.09}, "structure": {"cell": {"a": 5.902, "b": 13.689, "c": 5.451}, "sites": [["Ag", "4a", 0.25, 0, 0], ["Ba", "4g", 0, 0.25, 0.2448], ["Cu", "4d", 0, 0, 0.5], ["S", "8m", 0, 0.1258, 0.741]], "relaxed_in": "r²SCAN", "starting_structure": "a calculated one from the Alexandria database"}, "ground_state": {"method": "r²SCAN", "program": "dft", "energy_above_hull_meV_per_atom": 37, "band_gap_eV": 1.39, "magnetic_order": "none"}, "notes_on_the_results": {"notes": ["Spin–orbit coupling doesn't change the gap in r²SCAN on this structure, and so is taken not to change HSE06's."]}, "run_times": {"this_property": ["HSE06 single point with band energies (10 atoms, 90 k-points, bands at 5 k-points): 29 s on 16 vCPUs (AMD EPYC).", "r²SCAN+SOC single point with band energies (10 atoms, 48 k-points, with a search for the band edges over many further k-points): 16 s on 16 vCPUs (AMD EPYC).", "Together these used 12 vCPU-minutes.", "Of these, the runs added for a study of the band edges with spin–orbit coupling (methods run: r²SCAN+SOC) used 4.3 vCPU-minutes.", "A calculation may also rest on runs that weren't added for it."]}}